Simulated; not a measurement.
{"formula": "C10H12O4", "space_group": "P-1", "property": "Bader charges", "method": {"name": "r²SCAN+rVV10, with Bader's analysis of the density", "program": "our DFT code", "known_error": "In our tests on over 100 crystals, our DFT code's and VASP's mean charges of an element differed by 0.01 e in the median, and by about 0.3 e at most, in perchlorates, where our DFT code's match a calculation with all the electrons."}, "notes": ["Sites are numbered by element in the order of the structure's list, and are given only where an element's atoms differ by 0.05 e or more.", "A Bader charge is not an oxidation state: in a salt it's usually smaller, and in an alloy it also counts how the atoms share the space.", "Our own script averages the atoms' charges, and gives any maximum of the density on a bond between two like atoms of a non-metal or metalloid to those atoms."], "caution": "The crystal's structure or ground state is in some doubt; see the notes after the results.", "structure": {"cell": {"a": 5.848, "b": 7.281, "c": 11.222, "alpha": 93.4, "beta": 91.65, "gamma": 105.1}, "sites": [["C", "2i", -0.0096, 0.1903, 0.4379], ["C", "2i", 0.0518, 0.757, 0.9811], ["C", "2i", 0.081, 0.7447, 0.4468], ["C", "2i", 0.1466, 0.7009, 0.8696], ["C", "2i", 0.2168, 0.2508, 0.4059], ["C", "2i", 0.2901, 0.2858, 0.9071], ["C", "2i", 0.3038, 0.1961, 0.2955], ["C", "2i", 0.3733, 0.7789, 0.8426], ["C", "2i", 0.4012, 0.7492, 0.3246], ["C", "2i", 0.4687, 0.7282, 0.7335], ["H", "2i", 0.0285, 0.5938, 0.809], ["H", "2i", 0.1452, 0.9052, 0.6208], ["H", "2i", 0.1956, 0.3103, 0.827], ["H", "2i", 0.1839, 0.092, 0.2333], ["H", "2i", 0.2914, 0.1363, 0.9064], ["H", "2i", 0.3427, 0.3491, 0.4685], ["H", "2i", 0.3309, 0.813, 0.2512], ["H", "2i", 0.348, 0.5945, 0.3085], ["H", "2i", 0.3507, 0.6225, 0.6715], ["H", "2i", 0.4702, 0.3775, 0.9144], ["H", "2i", 0.4067, 0.201, 0.6659], ["H", "2i", 0.4892, 0.8853, 0.9048], ["O", "2i", 0.0529, 0.3519, 0.6321], ["O", "2i", 0.1616, 0.8726, 0.0593], ["O", "2i", 0.178, 0.3358, 0.0123], ["O", "2i", 0.3162, 0.8047, 0.4365]], "relaxed_in": "r²SCAN+rVV10", "starting_structure": "a measured one from the Crystallography Open Database"}, "values": {"mean_charges_e": {"C": 0.38, "H": 0.08, "O": -1.19}, "charges_of_unlike_sites_e": {"C1": -0.03, "C2": 1.6, "C3": 1.6, "C4": -0.04, "C5": -0.02, "C6": 0.4, "C7": -0.03, "C8": -0.03, "C9": 0.41, "C10": -0.04, "H1": 0.09, "H2": 0.07, "H3": 0.08, "H4": 0.09, "H5": 0.06, "H6": 0.07, "H7": 0.08, "H8": 0.05, "H9": 0.1, "H10": 0.06, "H11": 0.06, "H12": 0.11, "O1": -1.25, "O2": -1.24, "O3": -1.14, "O4": -1.14}, "mean_basin_volumes_Å3": {"C": 9.4, "H": 6.0, "O": 15.7}}, "ground_state": {"method": "r²SCAN+rVV10", "program": "our DFT code", "energy_above_hull_meV_per_atom": 228, "magnetic_order": "none"}, "notes_on_the_results": {"notes": ["The remaining notes are on the crystal's structure and ground state.", "Its volume ends 8% smaller than in the measured structure from which it began. The calculation leaves out thermal and zero-point expansion.", "Another structure of this formula, in space group P2_1/c, made of separate C₅H₆O₂ molecules, lies 18 meV per atom below the crystal.", "In our tests on crystals of molecules, so narrow a gap in r²SCAN+rVV10 was typically 25 to 40% narrower than HSE06's, which may itself be too narrow."]}, "run_times": {"this_property": ["Our DFT code, r²SCAN+rVV10 single point with Bader charges (52 atoms, 100 k-points): 28 s on 16 vCPUs (AMD EPYC)."]}}